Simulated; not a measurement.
{"formula": "LaS2", "space_group": "Pnma", "property": "surface energy and band edges", "of": {"face": "(0 1 0)", "termination": "S, with La at 0.73 Å beneath it as cut"}, "method": {"name": "r²SCAN on a slab, with HSE06 for the band edges that are marked so", "program": "dft", "known_error": "In our tests on ten faces, ionisation energies were on average 0.4 eV off in HSE06 and 0.8 in r²SCAN, and up to 1.1 and 1.7 too low (MgO), and seven faces' affinities 0.3 and 0.4 eV off on average, and up to 0.9 and 1.2; the surface energy is untested."}, "notes": ["The cut breaks 11.7 La–S (2.94 Å) bonds per nm², for the two new faces together.", "The slab is bare and stoichiometric. A learned potential (PET-OMat) chose its cut and starting positions, from which r²SCAN relaxed it, with its middle held. A reconstruction may have been missed."], "values": {"surface_energy_J_per_m2": 0.6, "ionisation_energy_eV": 5.64, "electron_affinity_eV": 4.72, "ionisation_energy_hse06_eV": 5.97, "electron_affinity_hse06_eV": 4.67, "gap_at_face_eV": 0.92, "tensile_surface_stress_averaged_over_directions_N_per_m": 2.2, "outer_atoms_move_out_from_slab_middle_A": {"S": 0.05}}, "structure": {"cell": {"a": 8.185, "b": 16.42, "c": 4.165}, "sites": [["La", "8d", 0.1301, 0.1116, 0.2161], ["S", "4c", 0.0995, 0.25, 0.6591], ["S", "4c", 0.3939, 0.25, 0.1432], ["S", "8d", 0.1255, 0.5672, 0.2378]], "relaxed_in": "r²SCAN", "starting_structure": "a calculated one from the Materials Project", "slab": {"atoms": 48, "thickness_A": 32.8, "surface_cell": {"a": 4.16, "b": 8.18, "gamma": 90.0}}}, "ground_state": {"method": "r²SCAN", "program": "dft", "energy_above_hull_meV_per_atom": 0, "magnetic_order": "none"}, "notes_on_the_results": {"notes": ["The remaining notes are on the crystal's structure and ground state.", "The crystal's relaxation began in space group Pna2_1 with 24 atoms in the primitive cell, and ended within 0.03 Å of the higher symmetry of space group Pnma.", "At its size, the gap in r²SCAN is typically 20 to 40% too narrow, by our tests, and can be under half the real one."]}, "run_times": {"this_property": ["The learned potential PET-OMat, first guess at the structure, which DFT may not use (24 atoms): 10 s on 4 vCPUs (AMD EPYC).", "The learned potential PET-OMat, screening and relaxations of candidate slabs, 3 runs (at most 128 atoms): from 47 s (1 face) to 7.9 min (16 faces) on 16 vCPUs (AMD EPYC), summing to 9.7 min.", "r²SCAN relaxation in a fixed cell, 10 runs (cell with vacuum): from 15 s (24 atoms, 18 k-points, 4 steps) to 2.2 min (144 atoms, 4 k-points, 6 steps) on 16 vCPUs (AMD EPYC), summing to 12 min.", "r²SCAN single point, 16 runs: from 12 s (24 atoms, 70 k-points) to 2.1 min (144 atoms, 6 k-points, cell with vacuum) on 16 vCPUs (AMD EPYC), summing to 11 min.", "r²SCAN single point, 2 runs (cell with vacuum): 16 s (24 atoms, 8 k-points) and 27 s (48 atoms, 4 k-points) on 4 vCPUs (AMD EPYC).", "r²SCAN single point with band energies, 5 runs (cell with vacuum): from 54 s (48 atoms, 28 k-points, bands at 26 k-points) to 5.5 min (144 atoms, 6 k-points, bands at 12 k-points) on 16 vCPUs (AMD EPYC), summing to 14 min.", "r²SCAN single point with band energies, 2 runs (24 atoms, bands at 1 k-point): 21 s (30 k-points) and 25 s (32 k-points) on 4 vCPUs (AMD EPYC).", "HSE06 single point with band energies (24 atoms, 30 k-points, bands at 1 k-point): 35 s on 32 vCPUs (AMD EPYC).", "HSE06 single point, 5 runs (cell with vacuum): from 31 s (24 atoms, 8 k-points) to 4.2 min (96 atoms, 2 k-points) on 16 vCPUs (AMD EPYC), summing to 13 min.", "Together these used 16 vCPU-hours.", "These runs were for 5 cuts of its faces together."]}}